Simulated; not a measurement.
{"formula": "RbLiNpSe3", "space_group": "P2_1/m", "property": "relaxed structure and formation energy", "method": {"name": "r²SCAN+rVV10", "program": "dft", "known_error": "On compounds of Pa to Cm in our tests, with or without rVV10, it missed over 50 measured formation enthalpies by 0.07 to 0.08 eV per atom and 147 volumes by 2.2% on average."}, "notes": ["A learned potential took the relaxation's first steps, and DFT finished it. No distortion of lower symmetry was looked for, except any that an order of spins or orbitals brings, so the crystal may be unstable against one.", "The values with spin–orbit coupling rest on a further run, with no atom moved and the spins started along c. All the others leave it out. With Pa to Cm we haven't tested the coupling's effect on the formation energy against measurement, and it can differ much between functionals and between programs.", "The hull is built from a list of measured and predicted phases of these elements, in the same method. Most of those were relaxed by a learned potential and then loosely by DFT, which in a few left the potential's cell as it was.", "In our tests the cohesive energies of Th to Cm missed by up to 1 eV per atom.", "A label such as Se1 counts that element's sites, in the structure's order.", "The formation energy is relative to bcc Rb, bcc Li, α-Np and trigonal Se.", "A partly filled 5f shell has several states in r²SCAN, and a calculation can end in one that is up to 0.1 eV per atom above the lowest, with another gap and another ranking of the magnetic orders.", "The moments on neptunium are the spins alone, without the orbital moment, which opposes the spin and is usually as large or larger. The real moments on neptunium, and their order, may be quite different, or they may vanish.", "Neptunium has no stable isotope, so this crystal is radioactive.", "With spin–orbit coupling a gap in r²SCAN+rVV10 is usually too narrow, so it needn't be nearer the real one than the gap without.", "r²SCAN+rVV10 can choose the wrong magnetic order, or give one to a crystal that really has none."], "caution": "Some of these results are doubtful; see the notes after them.", "structure": {"cell": {"a": 9.097, "b": 4.253, "c": 9.578, "beta": 107.25}, "sites": [["Rb", "2e", 0.2105, 0.25, 0.2572], ["Li", "2e", 0.0788, 0.25, 0.5942], ["Np", "2e", 0.681, 0.25, 0.1541], ["Se", "2e", 0.122, 0.25, 0.8691], ["Se", "2e", 0.5332, 0.25, 0.8444], ["Se", "2e", 0.7926, 0.25, 0.453]], "relaxed_in": "r²SCAN+rVV10", "before_relaxation": {"source": "a calculated one from the Alexandria database", "space_group": "P2_1/m", "cell": {"a": 9.294, "b": 4.258, "c": 9.753, "beta": 108.64}, "sites": [["Rb", "2e", 0.2112, 0.25, 0.2565], ["Li", "2e", 0.0801, 0.25, 0.5966], ["Np", "2e", 0.678, 0.25, 0.1527], ["Se", "2e", 0.1298, 0.25, 0.8695], ["Se", "2e", 0.5292, 0.25, 0.8466], ["Se", "2e", 0.7934, 0.25, 0.4503]]}}, "values": {"formation_energy_eV_per_atom": -1.577, "energy_above_hull_meV_per_atom": 28, "cohesive_energy_eV_per_atom": 4.16, "band_gap_eV": 1.09, "gap_is_direct": false, "least_direct_gap_eV": 1.15, "density_g_per_cm3": 5.32, "volume_Å3_per_atom": 29.49, "magnetic_order": "antiferromagnetic", "kind_of_order_is_decided_in_this_method": true, "net_moment_μB_per_formula_unit": 0.0, "formation_energy_with_spin_orbit_eV_per_atom": -1.572, "band_gap_with_spin_orbit_eV": 0.97, "dimensions_of_bonding": 3, "is_polar": false, "nearest_neighbours_Å": {"Li–Se": 2.53, "Np–Se": 2.74, "Rb–Se": 3.5}, "neighbours": {"Rb": "7 Se (4 at 3.50, 1 at 3.56 and 2 at 3.60 Å)", "Li": "4 Se (2 at 2.53, 1 at 2.54 and 1 at 2.55 Å) [LiSe₄ tetrahedron, angles 104 to 114°]", "Np": "6 Se at 2.74 to 2.89 Å [NpSe₆ octahedron, angles 84 to 97°]", "Se1": "1 Li at 2.54 Å, 2 Np at 2.83 Å and 3 Rb (1 at 3.56 and 2 at 3.60 Å)", "Se2": "3 Np (1 at 2.87 and 2 at 2.89 Å) and 2 Rb at 3.50 Å", "Se3": "3 Li (2 at 2.53 and 1 at 2.55 Å), 1 Np at 2.74 Å and 2 Rb at 3.50 Å"}, "shortest_distances_of_other_pairs_Å": {"Li–Li": 2.88, "Li–Np": 3.46, "Rb–Li": 3.76}, "lowest_mixture_of_other_formulas": [{"formula": "Rb2Li2NpSe4", "space_group": "C2/m", "share_of_atoms": 0.75, "formation_energy_eV_per_atom": -1.572, "structure_is_from": "Alexandria"}, {"formula": "NpSe2", "space_group": "Pbcm", "share_of_atoms": 0.25, "formation_energy_eV_per_atom": -1.643, "structure_is_by_analogy": true}], "energy_above_that_mixture_meV_per_atom": 13}, "notes_on_the_results": {"notes": ["Through its 4 Se, Li shares edges with 2 Li and 2 Np, and corners with 2 Li (Li–Se–Li 114°) and 1 Np. Through its 6 Se, Np shares edges with 2 Li and 4 Np, and a corner with 1 Li. That count leaves out Rb.", "The crystal lies 28 meV per atom above another structure of this formula, one from OQMD in space group Cmcm. That structure has a formation energy of −1.605 eV per atom and 27.9 Å³ per atom, and is listed with 12 atoms in its primitive cell. On its own mesh of k-points, that structure's gap is 0.9 eV in r²SCAN+rVV10 (a full calculation may find another magnetic order, and a gap that differs by about 1 eV).", "Its gap is called direct or indirect in the zone of the magnetic cell, which is twice as large as the crystal's primitive cell and folds its bands. r²SCAN puts the filled 5f levels of neptunium too high and the empty ones too low, so the real gap may be much wider than r²SCAN's.", "Its band edges weren't searched for again with spin–orbit coupling, so its gap with that may be too wide."]}, "run_times": {"relaxation_and_ground_state": ["The learned potential PET-OMat, first guess at the structure, which DFT may not use (12 atoms): 10 s on 4 vCPUs (Intel Xeon).", "r²SCAN+rVV10 single point (12 atoms, 24 k-points, spin-polarised): 2.7 min on 4 vCPUs (Intel Xeon).", "r²SCAN+rVV10 single point, 14 runs (spin-polarised): from 31 s (12 atoms, 120 k-points, light settings) to 7.3 min (24 atoms, 60 k-points, light settings) on 16 vCPUs, summing to 30 min.", "r²SCAN+rVV10 relaxation, 2 runs (spin-polarised, 6 steps): 3.9 min (24 atoms, 16 k-points) and 4.6 min (12 atoms, 120 k-points) on 16 vCPUs.", "r²SCAN+rVV10 single point with band energies, 3 runs (24 atoms, spin-polarised): from 4.6 min (12 k-points, bands at 14 k-points) to 14 min (60 k-points, bands at 70 k-points) on 16 vCPUs, summing to 25 min.", "r²SCAN+rVV10+SOC single point with band energies (24 atoms, 12 k-points, bands at 14 k-points): 20 min on 16 vCPUs (Intel Xeon).", "Together these used 23 vCPU-hours."]}}